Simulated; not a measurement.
{"formula": "Ti2CTe", "space_group": "R3m", "property": "plasma frequency and Fermi velocity", "method": {"name": "r²SCAN", "program": "The DFT code and BoltzTraP2 26.3.1", "known_error": "In our tests on 28 metals, its plasma frequencies missed the measured ones by 13% in the median and were mostly too high, most of all in the magnets Fe and FeSn, at 1.7 and 2.6 times the measured."}, "notes": ["BoltzTraP2 interpolated the bands from 396 irreducible k-points. The sums over the Fermi surface are at 300 K, without spin–orbit coupling. The plasma frequency is Drude's, unscreened. All electrons are taken to have one mean free path λ, which isn't calculated. Correlations that make electrons heavier are left out."], "caution": "The crystal's structure or ground state is in some doubt; see the notes after the results.", "structure": {"cell": {"a": 3.338, "c": 18.777}, "sites": [["Ti", "3a", 0, 0, 0], ["Ti", "3a", 0, 0, 0.2208], ["C", "3a", 0, 0, 0.607], ["Te", "3a", 0, 0, 0.7755]], "relaxed_in": "r²SCAN", "starting_structure": "a calculated one from the Alexandria database"}, "values": {"plasma_frequency_eV": 2.87, "rms_fermi_velocity_1e5_m_per_s": 4.55, "resistivity_times_mean_free_path_1e-16_ohm_m2": 27.7, "lowest_plasma_frequency_eV": 2.53, "highest_plasma_frequency_eV": 3.03, "resistivity_times_mean_free_path_along_best_axis_1e-16_ohm_m2": 25.1, "resistivity_times_mean_free_path_along_worst_axis_1e-16_ohm_m2": 35.1}, "ground_state": {"method": "r²SCAN", "program": "dft", "energy_above_hull_meV_per_atom": 126, "magnetic_order": "none"}, "notes_on_the_results": {"notes": ["The plasma frequency is 3.03 eV in the ab plane and 2.53 along c, with a root mean square of 2.87. On their own k-mesh, these sums have 0.23 states per eV and atom at the Fermi level.", "The resistivity times λ is 25.1 × 10⁻¹⁶ Ω m² in the ab plane and 35.1 along c, with a harmonic mean of 27.7.", "The remaining notes are on the crystal's structure and ground state.", "Another structure of this formula, one built by analogy with a form of Ti₂CS, in space group P6_3/mmc, lies 38 meV per atom below the crystal."]}, "run_times": {"this_property": ["r²SCAN single point with band energies, 3 runs (4 atoms, 864 k-points): from 12 s (bands at 396 k-points) to 20 s (bands at 320 k-points) on 4 vCPUs (Intel Xeon), summing to 45 s.", "BoltzTraP2, band interpolation and Boltzmann transport, 2 runs (4 atoms, 4 bands): 3 s (144 irreducible k-points) and 4 s (396 irreducible k-points) on 4 vCPUs (Intel Xeon).", "Together these used 3.5 vCPU-minutes."]}}